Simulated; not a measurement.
{"formula": "PbO", "space_group": "Pbcm", "property": "point defect", "of": {"defect": "Sr on Pb's site"}, "method": {"name": "HSE06 supercell at one k-point, with the atoms held where r²SCAN+rVV10 left them after a search in PBEsol, and corrected for its size", "program": "VASP 6.6.1, with our DFT code for the band gap and the permittivities, and pydefect 0.10.1 for the correction", "known_error": "This sort of defect wasn't checked systematically, but donors' levels deeper than 0.1 eV were 0.3 eV from measured ones on average, and anion vacancies' 0.5 eV."}, "notes": ["Charges from +4 to −2 were calculated, in a supercell of 64 atoms whose images lie 11.1 Å apart. There, at one mean-value k-point, away from Γ, VASP relaxed 21 defect structures with PBEsol, and then, with r²SCAN+rVV10, the best at each charge that the defect held. A relaxation stops, often at its first step in the second functional, once it is predicted to gain under 4 meV more in the first or 8 meV in the second, and that gain is counted. One that runs out of steps may have up to 50 meV left. The size correction (after Kumagai and Oba) uses a static permittivity of 9 to over 200 by axis.", "An electron that might trap itself beside it wasn't sought.", "The remaining notes are on the crystal's structure and ground state.", "The gap in r²SCAN+rVV10 is typically 20 to 30% too narrow, by our tests.", "With spin–orbit coupling a gap in r²SCAN+rVV10 is usually too narrow, so it needn't be nearer the real one than the gap without."], "caution": "Some of these results are doubtful; see the notes after them.", "values": {"stable_charges": null, "transition_levels": null}, "structure": {"cell": {"a": 5.93, "b": 5.509, "c": 4.706}, "sites": [["Pb", "4d", 0.2298, 0.0109, 0.25], ["O", "4d", 0.1329, 0.407, 0.25]], "relaxed_in": "r²SCAN+rVV10", "starting_structure": "a measured one from the Crystallography Open Database"}, "ground_state": {"method": "r²SCAN+rVV10", "program": "our DFT code", "energy_above_hull_meV_per_atom": 0, "magnetic_order": "none"}, "notes_on_the_results": {"notes": ["VASP then ran HSE06 on three of the defect's structures and on the perfect cell, with the atoms held. Those are the states that were stable in r²SCAN or might become so, and the hybrid hasn't tested any other charge. The valence-band top is the perfect cell's highest level, moved by r²SCAN's step from its k-point to the true top, and the gap of 3.0 eV is HSE06's by our DFT code. These values leave out spin–orbit coupling, which narrows the ground state's gap by 0.12 eV.", "Its levels in HSE06 aren't settled, since the study in r²SCAN, with self-interaction taken out, traps a hole on it, and the hybrid binds it less than that study does, and by under 0.6 eV if at all, on a structure from that study.", "Counting from the valence-band top, the study from r²SCAN+rVV10's energies, in the same gap, has (+1/0) at 0.40 eV. That study's energy at a charge of +1 isn't plain r²SCAN's, whose self-interaction tends to spread a carrier. The trapped hole's energy is taken from its orbital, as calculated in the same structure without that carrier. Not all of that study's levels are settled.", "These further numbers aren't settled. By HSE06's own states, at +2, +1 and 0, (+2/+1) lies 0.23 eV above the valence-band top, and (+1/0) lies 0.30 eV above the valence-band top."]}, "run_times": {"this_property": ["Our DFT code, r²SCAN single point, 2 runs (8 atoms): 4 s (240 k-points) and 5 s (72 k-points) on 4 vCPUs (AMD EPYC 9R45).", "Our DFT code, r²SCAN single point with band energies, 5 runs (8 atoms): from 4 s (72 k-points, bands at 15 k-points) to 12 s (72 k-points, bands at 49 k-points) on 4 vCPUs, summing to 36 s.", "Our DFT code, HSE06 single point with band energies (8 atoms, 64 k-points, bands at 5 k-points): 53 s on 16 vCPUs (AMD EPYC).", "Our DFT code, r²SCAN DFPT Γ-point phonons, permittivity and Born charges with their ground state (8 atoms, 96 k-points, further k-points of its own for the field's response): 20 s on 16 vCPUs (AMD EPYC).", "Our DFT code, r²SCAN DFPT Γ-point phonons with their ground state (8 atoms, 384 k-points): 33 s on 16 vCPUs (AMD EPYC).", "pydefect, finite-size charge corrections, 32 runs: 3 to 12 s each on 4 vCPUs (AMD EPYC), summing to 2.2 min.", "Its runs, timed or not, include those on the perfect crystal, and the semilocal search for the defect's structures."]}}